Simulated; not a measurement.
{"material": "amorphous SiO₂/largely crystalline HfO₂ with an oxide layer of 75% B and 25% Nb", "family": "dipole layers between amorphous silica and largely crystalline hafnia", "design": {"dopant": "Nb", "codopant": "B", "share": 75}, "added_cations_1e14_per_cm2": {"B": 5.44, "Nb": 1.81}, "method": "Learned potentials made this structure. NEP89 quenched the two films, and PET-MAD relaxed them, and then, with every mass set to 25 u, melted the middle of the stack at 5000 K, held it at 3200 K for 4.5 ps, cooled it to 1400 K in 9 ps and then to 100 K, and relaxed it. r²SCAN at 500 eV (PAW, Γ point, dipole correction) then relaxed it for up to 12 steps, towards 0.12 eV/Å. Atoms tagged 0 stayed where the potentials put them, and those tagged 2 moved as one body. The undoped stacks' and crystalline oxides' values were calculated beforehand in the DFT code, with the same PAW files. A threshold shift is the vacuum step of a blank, which is the same stack with a layer of HfO₂, less this stack's.", "check_against_measurements": "This method missed its check: for six elements, differences between mean shifts were 0.32 V off, where 0.25 was allowed and predicting no change gives 0.44. That supports a large change's direction, and not its size. The other quantities are unchecked. No measured shift was compared for B. No measured shift was compared for Nb.", "limits": "There is no silicon channel, gate metal or fixed charge, and the layer was put at the interface by hand. The potentials have no explicit long-range electrostatics. PET-MAD's energies favour large dipoles more than r²SCAN's do, so it probably exaggerates differences between layers. The slab's free faces can set its gap. The melt's height is fixed by an assumed volume for each oxide, which the added thickness mostly repeats.", "note": "This is one small glass. Its step scatters from glass to glass by 0.6 to 1.2 V, depending on the layer, so only the mean of many is a prediction. A state's shares are as the DFT code divides it among the atoms, and another division would give other shares.", "zero_of_the_shifts": "The blank only adds HfO₂ to HfO₂, which should shift nothing, yet its vacuum step lies 0.26 ± 0.05 V from that of the stack with no layer, for an unknown cause. So the zero of these shifts is unsure by about that much, and those from the blank were mostly more negative than the measured ones. This layer's mean shift is negative from the blank and positive from the stack with no layer, so the calculation doesn't show which way it moves a threshold.", "threshold_shift_of_all_cells_V": {"mean": -0.099, "standard_error": 0.079, "cells": 126, "mean_from_the_stack_with_no_layer": 0.168}, "r2SCAN": {"vacuum_step_hafnia_less_silica_eV": -0.618, "slab_gap_eV": 3.246, "highest_filled_state_shares": {"O": 0.96, "Si": 0.0, "Hf": 0.04, "B": 0.0, "Nb": 0.0}, "lowest_empty_state_shares": {"O": 0.34, "Si": 0.01, "Hf": 0.05, "B": 0.0, "Nb": 0.6}, "threshold_shift_V": -1.0, "largest_force_left_eV_per_angstrom": 1.286, "dopants": {"B": {"effective_coordination_number": 3.13, "oxygen_bond_angstrom": 1.382, "share_of_its_oxygens_on_Si": 0.33, "share_of_its_oxygens_on_Hf": 0.47}, "Nb": {"effective_coordination_number": 4.54, "oxygen_bond_angstrom": 1.894, "share_of_its_oxygens_on_Si": 0.22, "share_of_its_oxygens_on_Hf": 0.67}}, "Si_O_Si_bridges": 43, "oxygens_on_one_Si": 10, "O_O_bonds": 0}, "structure_from_the_learned_potentials": {"cell_angstrom": [10.5, 10.5, 29.0], "elements": "O O O O Si O Si O O O O O Si O O Si Si Si O Si Si O O O Si O Si O O Si O O O Si O O O O O Si Si O O Si O O O O O Si Si O O O O O O Si Si O Si O O O Si Si O O Si O O Si O O Hf Hf O O O O O O O O O Hf Hf O Hf O Hf Hf Hf Hf O O Hf O Hf O O O O O O O O Hf Hf O Hf Hf Hf O O O Hf O O O O O O Hf O Hf O O O O O O Hf Hf O O O Hf O O O O Hf Hf B B O O O B O O O O O O B O Nb Nb B O O O O B", "tags": "1011000011011110101110010000111011011111000100010111010000001110010100101121121211222112121112222122121112122222112222212112111112122121111222121111111111111111111111", "positions_angstrom": [[3.356, 6.73, 10.749], [8.443, 6.073, 7.871], [6.019, 5.07, 12.166], [5.582, 0.035, 12.296], [9.724, 2.888, 8.352], [2.887, 0.908, 8.057], [4.263, 3.494, 7.025], [10.034, 6.24, 5.861], [0.6, 9.24, 10.276], [9.555, 0.502, 11.616], [4.219, 4.968, 6.358], [10.256, 6.448, 10.231], [3.473, 1.82, 9.294], [5.249, 4.986, 9.65], [3.803, 8.137, 13.053], [7.697, 0.242, 5.882], [2.3, 3.16, 11.622], [8.454, 5.959, 6.238], [7.136, 1.653, 11.065], [0.523, 5.837, 11.55], [4.701, 4.405, 12.907], [3.634, 6.554, 8.22], [2.22, 6.694, 6.055], [9.006, 3.053, 12.075], [1.938, 1.7, 6.97], [7.77, 4.581, 5.648], [6.352, 8.117, 6.142], [4.83, 7.526, 5.998], [7.907, 5.383, 10.324], [6.012, 0.526, 10.789], [7.488, 6.961, 18.912], [3.028, 2.708, 6.269], [8.896, 8.762, 9.001], [9.144, 5.663, 9.3], [8.655, 2.882, 7.165], [9.233, 1.98, 9.575], [3.594, 5.573, 13.17], [3.896, 3.438, 11.872], [2.287, 2.145, 10.353], [8.75, 1.784, 11.09], [7.491, 9.409, 8.525], [9.236, 10.458, 5.439], [0.541, 7.594, 7.956], [0.083, 9.76, 11.749], [6.641, 9.567, 5.41], [3.904, 3.24, 8.617], [10.012, 4.357, 8.987], [6.692, 9.892, 9.858], [6.643, 8.289, 7.725], [4.451, 6.433, 9.612], [6.368, 5.616, 10.67], [1.388, 10.182, 12.608], [7.672, 0.173, 7.516], [9.637, 8.678, 12.546], [0.144, 10.117, 7.723], [0.609, 8.67, 5.555], [5.844, 3.1, 6.854], [0.024, 8.908, 8.804], [0.727, 7.261, 6.356], [7.322, 1.73, 5.33], [9.232, 8.072, 13.982], [1.423, 4.503, 11.297], [1.459, 6.936, 12.312], [1.306, 0.767, 5.798], [0.179, 10.134, 6.093], [3.076, 6.857, 12.338], [0.671, 2.4, 7.771], [5.82, 7.15, 10.298], [3.73, 6.478, 6.622], [7.495, 7.1, 5.596], [4.707, 1.072, 10.022], [7.357, 3.101, 6.236], [10.17, 5.453, 19.926], [10.384, 0.264, 17.948], [7.394, 7.124, 23.242], [10.187, 9.741, 16.332], [3.293, 3.261, 16.466], [8.542, 1.875, 23.67], [0.226, 3.322, 17.597], [8.868, 3.626, 21.857], [1.318, 10.006, 15.335], [9.58, 8.891, 20.003], [3.292, 5.371, 23.667], [0.894, 3.622, 21.664], [0.855, 8.874, 23.622], [5.854, 0.26, 19.259], [0.57, 3.682, 19.568], [8.543, 8.873, 23.67], [6.327, 3.351, 19.605], [6.143, 3.627, 21.657], [0.436, 6.406, 16.23], [9.114, 0.294, 19.395], [9.391, 7.12, 19.06], [7.394, 3.625, 23.243], [3.298, 8.878, 23.666], [6.102, 8.876, 23.611], [4.734, 8.877, 22.137], [5.512, 3.638, 17.647], [9.986, 8.875, 22.148], [3.297, 1.875, 23.666], [6.328, 5.854, 16.259], [3.613, 3.625, 21.849], [7.341, 2.793, 15.977], [5.072, 8.978, 19.902], [6.163, 8.178, 16.672], [3.618, 7.125, 21.857], [5.46, 0.691, 17.199], [4.733, 1.877, 22.136], [7.397, 0.123, 23.243], [0.853, 1.876, 23.625], [9.985, 1.876, 22.149], [2.147, 3.623, 23.247], [5.623, 7.108, 19.405], [10.11, 1.964, 20.055], [8.866, 7.128, 21.852], [6.097, 5.376, 23.614], [2.147, 7.125, 23.247], [6.144, 7.123, 21.655], [0.896, 7.128, 21.663], [0.464, 4.723, 15.08], [3.617, 0.127, 21.85], [8.511, 9.073, 15.062], [8.561, 0.767, 16.125], [2.152, 0.124, 23.248], [2.02, 5.47, 16.999], [6.824, 9.983, 16.231], [9.841, 5.528, 12.581], [7.904, 4.152, 18.773], [7.408, 1.55, 19.607], [0.849, 5.379, 23.615], [4.892, 7.121, 14.928], [8.54, 5.377, 23.666], [4.731, 5.374, 22.139], [3.748, 4.787, 18.029], [6.101, 1.878, 23.61], [4.29, 6.679, 18.042], [2.462, 3.981, 19.26], [7.641, 4.594, 16.914], [8.33, 4.394, 13.956], [8.87, 0.125, 21.857], [0.896, 0.124, 21.667], [6.145, 0.124, 21.657], [5.064, 2.352, 15.77], [9.981, 5.378, 22.142], [5.79, 7.063, 15.988], [8.253, 1.889, 15.427], [0.938, 1.952, 15.311], [7.541, 9.924, 18.225], [5.119, 3.629, 14.252], [8.807, 5.564, 13.423], [4.875, 1.878, 19.932], [9.279, 5.789, 17.099], [8.278, 6.752, 13.859], [8.832, 2.101, 14.211], [10.434, 8.025, 17.49], [5.088, 5.149, 19.921], [4.702, 8.154, 14.079], [3.644, 1.127, 14.682], [1.363, 3.529, 16.179], [1.937, 0.841, 14.086], [5.728, 10.485, 13.637], [1.716, 2.389, 12.906], [5.483, 9.283, 14.319], [0.095, 7.712, 14.791], [6.24, 0.876, 14.563], [8.726, 3.189, 13.399]]}, "structure_after_r2SCAN": {"cell_angstrom": [10.5, 10.5, 29.0], "elements": "O O O O Si O Si O O O O O Si O O Si Si Si O Si Si O O O Si O Si O O Si O O O Si O O O O O Si Si O O Si O O O O O Si Si O O O O O O Si Si O Si O O O Si Si O O Si O O Si O O Hf Hf O O O O O O O O O Hf Hf O Hf O Hf Hf Hf Hf O O Hf O Hf O O O O O O O O Hf Hf O Hf Hf Hf O O O Hf O O O O O O Hf O Hf O O O O O O Hf Hf O O O Hf O O O O Hf Hf B B O O O B O O O O O O B O Nb Nb B O O O O B", "tags": "1011000011011110101110010000111011011111000100010111010000001110010100101121121211222112121112222122121112122222112222212112111112122121111222121111111111111111111111", "positions_angstrom": [[3.326, 6.823, 10.722], [8.443, 6.073, 7.871], [6.034, 5.086, 12.133], [5.536, -0.114, 12.235], [9.724, 2.888, 8.352], [2.887, 0.908, 8.057], [4.263, 3.494, 7.025], [10.034, 6.24, 5.861], [0.599, 9.247, 10.262], [9.456, 0.488, 11.557], [4.219, 4.968, 6.358], [10.245, 6.47, 10.191], [3.46, 1.822, 9.292], [5.213, 5.012, 9.652], [3.677, 8.181, 13.064], [7.697, 0.242, 5.882], [2.288, 3.176, 11.575], [8.454, 5.959, 6.238], [7.059, 1.639, 11.052], [0.498, 5.821, 11.497], [4.692, 4.421, 12.823], [3.634, 6.554, 8.22], [2.22, 6.694, 6.055], [8.925, 3.047, 12.04], [1.938, 1.7, 6.97], [7.77, 4.581, 5.648], [6.352, 8.117, 6.142], [4.83, 7.526, 5.998], [7.887, 5.381, 10.288], [5.967, 0.482, 10.778], [7.443, 7.015, 18.795], [3.028, 2.708, 6.269], [8.896, 8.763, 8.998], [9.137, 5.66, 9.288], [8.655, 2.882, 7.165], [9.187, 1.994, 9.558], [3.608, 5.607, 13.094], [3.881, 3.48, 11.772], [2.255, 2.142, 10.322], [8.668, 1.78, 11.055], [7.491, 9.409, 8.525], [9.236, 10.458, 5.439], [0.541, 7.594, 7.956], [-0.024, 9.749, 11.691], [6.641, 9.567, 5.41], [3.904, 3.24, 8.617], [10.012, 4.357, 8.987], [6.678, 9.88, 9.84], [6.643, 8.289, 7.725], [4.434, 6.466, 9.618], [6.357, 5.641, 10.642], [1.244, 10.173, 12.587], [7.672, 0.173, 7.516], [9.484, 8.645, 12.386], [0.144, 10.117, 7.723], [0.609, 8.67, 5.555], [5.844, 3.1, 6.854], [0.024, 8.908, 8.804], [0.727, 7.261, 6.356], [7.322, 1.73, 5.33], [9.123, 8.072, 13.849], [1.415, 4.512, 11.218], [1.407, 6.908, 12.292], [1.306, 0.767, 5.798], [0.179, 10.134, 6.093], [3.027, 6.894, 12.311], [0.671, 2.4, 7.771], [5.812, 7.174, 10.281], [3.73, 6.478, 6.622], [7.495, 7.1, 5.596], [4.667, 1.046, 10.022], [7.357, 3.101, 6.236], [10.025, 5.478, 19.597], [10.316, 0.287, 17.743], [7.192, 7.194, 22.884], [10.158, 9.788, 16.138], [3.115, 3.263, 16.16], [8.34, 1.945, 23.312], [-0.069, 3.437, 17.234], [8.666, 3.696, 21.499], [1.395, 10.0, 15.297], [9.477, 8.96, 19.689], [3.09, 5.441, 23.31], [0.692, 3.692, 21.306], [0.653, 8.944, 23.265], [5.663, 0.317, 19.035], [0.374, 3.698, 19.217], [8.341, 8.943, 23.312], [6.214, 3.415, 19.252], [5.941, 3.697, 21.3], [0.43, 6.497, 16.012], [8.948, 0.339, 19.108], [9.333, 7.178, 18.795], [7.192, 3.694, 22.886], [3.096, 8.948, 23.309], [5.9, 8.946, 23.254], [4.532, 8.947, 21.779], [5.249, 3.489, 17.4], [9.784, 8.945, 21.79], [3.095, 1.945, 23.308], [6.144, 5.885, 16.068], [3.411, 3.694, 21.491], [7.193, 2.749, 15.829], [4.848, 9.001, 19.568], [5.926, 8.13, 16.848], [3.416, 7.195, 21.499], [5.321, 0.636, 16.982], [4.531, 1.946, 21.779], [7.195, 0.193, 22.886], [0.651, 1.946, 23.267], [9.783, 1.946, 21.791], [1.945, 3.693, 22.889], [5.547, 7.222, 18.958], [9.89, 2.041, 19.713], [8.664, 7.198, 21.494], [5.895, 5.445, 23.256], [1.945, 7.194, 22.89], [5.942, 7.193, 21.298], [0.694, 7.197, 21.305], [0.49, 4.827, 14.802], [3.415, 0.197, 21.492], [8.375, 9.039, 14.926], [8.396, 0.709, 16.048], [1.95, 0.194, 22.891], [1.884, 5.465, 16.863], [6.681, 9.853, 16.119], [9.782, 5.449, 12.464], [7.682, 4.295, 18.317], [7.242, 1.644, 19.274], [0.647, 5.449, 23.258], [4.368, 7.237, 15.147], [8.338, 5.447, 23.309], [4.529, 5.444, 21.781], [3.593, 4.668, 17.756], [5.899, 1.947, 23.253], [4.372, 6.548, 17.384], [2.266, 3.811, 18.902], [7.61, 4.725, 16.435], [8.344, 4.365, 13.969], [8.668, 0.194, 21.5], [0.694, 0.194, 21.31], [5.943, 0.194, 21.299], [4.98, 2.298, 15.627], [9.779, 5.448, 21.785], [5.24, 6.976, 16.266], [8.092, 1.82, 15.338], [0.76, 1.891, 15.152], [7.376, 9.897, 18.096], [5.099, 3.613, 14.136], [8.789, 5.522, 13.34], [4.711, 1.956, 19.621], [9.208, 5.949, 16.76], [8.246, 6.702, 13.75], [8.732, 2.035, 14.141], [10.441, 8.094, 17.266], [4.852, 5.272, 19.518], [4.484, 8.15, 14.178], [3.631, 1.057, 14.496], [1.198, 3.544, 15.91], [1.894, 0.816, 14.013], [5.683, 10.367, 13.576], [1.711, 2.431, 12.871], [5.448, 9.174, 14.31], [0.041, 7.833, 14.593], [6.206, 0.789, 14.437], [8.668, 3.142, 13.367]]}, "run_times": ["melt and quench of 2 cells with the learned potential PET-MAD, 64 runs (166 atoms): 2,622 to 7,358 s each on 4 vCPUs (AMD EPYC, Intel Xeon).", "r²SCAN relaxation, 128 runs (166 atoms): 108 to 1,376 s each on 16 vCPUs (AMD EPYC, Intel Xeon).", "HSE06 single point, 4 runs (166 atoms): 600 to 848 s each on 16 vCPUs (AMD EPYC, Intel Xeon)."]}